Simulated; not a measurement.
{"formula": "TlPbH2Cl8", "space_group": "P-1", "property": "relaxed structure and formation energy", "method": {"name": "r²SCAN+rVV10", "program": "dft", "known_error": "On molecular and organic crystals with hydrogen in our tests, none with a Hubbard U, it put 14 formation energies 0.1 eV per atom below their measured enthalpies, and made volumes 5% too small, on average. Its competing phases and elements may have used any of our builds. Put on one zero, their energies agreed within 0.13 meV per atom in nine of ten, but about one magnetic run in fifty ended in another state."}, "notes": ["The values with spin–orbit coupling rest on a further run, with no atom moved. All the others leave it out. In our tests on four compounds of Pb, formation energies lay 0.12 eV per atom below measured enthalpies on average without the coupling, and 0.03 below with it.", "The hull is built from a list of measured and predicted phases of these elements, in the same method. Most of those were relaxed by a learned potential and then loosely by DFT, which in a few left the potential's cell as it was.", "Without spin–orbit coupling, which lowers free atoms of Tl, Pb, Bi and Po, the cohesive energy is too high.", "The states at the Fermi level are averaged over about 0.1 eV.", "A label such as Cl1 counts that element's sites, in the structure's order.", "Through its 6 Cl, Tl shares edges with 2 Pb. Through its 6 Cl, Pb shares edges with 2 Tl.", "The formation energy is relative to hcp Tl, fcc Pb, H₂ molecules and Cl₂ molecules.", "Our list of phases has no other structure of this formula, so none was compared."], "caution": "Some of these results are doubtful; see the notes after them.", "values": {"formation_energy_eV_per_atom": -0.824, "energy_above_hull_meV_per_atom": 83, "cohesive_energy_eV_per_atom": 2.54, "band_gap_eV": 0.0, "states_at_fermi_level_per_eV_per_atom": 0.14, "unenhanced_sommerfeld_coefficient_mJ_per_K2_per_mol_of_atoms": 0.33, "density_g_per_cm3": 3.76, "volume_Å3_per_atom": 25.64, "magnetic_order": "none", "formation_energy_with_spin_orbit_eV_per_atom": -0.794, "band_gap_with_spin_orbit_eV": 0.0, "states_at_fermi_level_with_spin_orbit_per_eV_per_atom": 0.14, "dimensions_of_bonding": 1, "is_polar": false, "nearest_neighbours_Å": {"H–Cl": 1.36, "Tl–Cl": 2.55, "Pb–Cl": 2.64}, "neighbours": {"Tl": "6 Cl (2 at 2.55, 2 at 2.56 and 2 at 2.76 Å) [TlCl₆ octahedron]", "Pb": "6 Cl (2 at 2.64 and 4 at 2.79 Å) [PbCl₆ octahedron, angles 80 to 100°]", "H": "1 Cl at 1.36 Å, facing 1 Cl at 1.93 Å (Cl–H···Cl 179°)", "Cl1 and Cl2": "1 Tl at 2.55 to 2.56 Å and 1 Pb at 2.79 Å (Tl–Cl–Pb 94 to 95°)", "Cl3": "1 H at 1.36 Å and 1 Tl at 2.76 Å", "Cl4": "1 H at 1.93 Å (bonded to another atom) and 1 Pb at 2.64 Å"}, "shortest_distances_of_other_pairs_Å": {"Tl–Pb": 3.93}, "lowest_mixture_of_other_formulas": [{"formula": "HCl", "space_group": "Cmc2_1", "share_of_atoms": 0.333, "formation_energy_eV_per_atom": -0.632, "structure_is_from": "the Materials Project"}, {"formula": "TlCl3", "space_group": "C2/m", "share_of_atoms": 0.333, "formation_energy_eV_per_atom": -0.939, "structure_is_from": "the Materials Project"}, {"formula": "PbCl2", "space_group": "Pnma", "share_of_atoms": 0.25, "formation_energy_eV_per_atom": -1.464, "structure_is_from": "the Materials Project"}, {"formula": "Cl2", "space_group": "Cmce", "share_of_atoms": 0.083, "formation_energy_eV_per_atom": -0.207, "structure_is_from": "the Materials Project"}], "energy_above_that_mixture_meV_per_atom": 83}, "structure": {"cell": {"a": 6.33, "b": 6.543, "c": 7.851, "alpha": 88.16, "beta": 75.03, "gamma": 78.39}, "sites": [["Tl", "1a", 0, 0, 0], ["Pb", "1b", 0, 0, 0.5], ["H", "2i", 0.283, 0.6279, 0.7381], ["Cl", "2i", 0.2119, 0.1566, 0.7226], ["Cl", "2i", 0.2517, 0.1077, 0.175], ["Cl", "2i", 0.2793, 0.6148, 0.9117], ["Cl", "2i", 0.2943, 0.6495, 0.4909]], "relaxed_in": "r²SCAN+rVV10", "before_relaxation": {"source": "a calculated one from the Alexandria database", "space_group": "P-1", "cell": {"a": 6.962, "b": 7.106, "c": 8.045, "alpha": 89.15, "beta": 78.36, "gamma": 72.8}, "sites": [["Tl", "1a", 0, 0, 0], ["Pb", "1b", 0, 0, 0.5], ["H", "2i", 0.3058, 0.6523, 0.7319], ["Cl", "2i", 0.1589, 0.165, 0.7418], ["Cl", "2i", 0.2152, 0.1017, 0.1897], ["Cl", "2i", 0.3051, 0.6383, 0.9015], ["Cl", "2i", 0.3122, 0.6695, 0.4944]]}}, "notes_on_the_results": {"notes": ["DFT reaches this structure both by itself and after a learned potential has taken the relaxation's first steps. No distortion of lower symmetry was looked for, except any that an order of spins or orbitals brings, so the crystal may be unstable against one.", "The strongest bonds, judged by their lengths, form chains, and the shortest contact between those is Cl–Cl at 2.96 Å.", "No moments survive from a start with parallel spins. The first, coarse run had moments, which died in the relaxation.", "Its Fermi level lies about 0.6 eV above a gap of about 0.7 eV, with 1 electron between them for every 12 atoms, and about 0.5 eV below a gap of about 1.0 eV, with 1 hole between them for every 12 atoms.", "In our runs, under 1% of the halogen-rich crystals that began from a measured structure were metals without moments. So the real crystal may distort, split its valences or take moments, and have a gap, though HSE06 seldom opened one in such a metal's own structure."]}, "run_times": {"relaxation_and_ground_state": ["The learned potential PET-MAD, first guess at the structure, which DFT may not use (12 atoms): 16 s on 4 vCPUs (Intel Xeon).", "r²SCAN+rVV10 single point, 4 runs (12 atoms): from 4 s (96 k-points, light settings) to 9 s (96 k-points, spin-polarised, light settings) on 16 vCPUs, summing to 27 s.", "r²SCAN+rVV10 relaxation, 6 runs (12 atoms): from 16 s (48 k-points, 6 steps) to 68 s (140 k-points, spin-polarised, 10 steps) on 16 vCPUs (Intel Xeon), summing to 3.7 min.", "r²SCAN+rVV10 single point with band energies (12 atoms, 160 k-points, bands at 427 k-points): 51 s on 16 vCPUs (Intel Xeon).", "r²SCAN+rVV10 single point with density of states (12 atoms, 75 k-points, 600-point k-mesh for the density of states): 25 s on 16 vCPUs (Intel Xeon).", "r²SCAN+rVV10+SOC single point with density of states (12 atoms, 75 k-points, 600-point k-mesh for the density of states): 66 s on 16 vCPUs (Intel Xeon).", "Together these used 1.8 vCPU-hours."]}}